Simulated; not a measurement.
{"formula": "RbZn2(HPO4)(PO4)", "space_group": "P-1", "property": "point defect", "of": {"defect": "Rb vacancy"}, "method": {"name": "r²SCAN supercell at one k-point, searched from several starting structures in PBEsol, corrected for its size, and set against HSE06's band edges", "program": "VASP 6.6.1, with our DFT code for the band edges and the permittivity, and pydefect 0.10.1 for the correction", "known_error": "This sort of defect wasn't checked systematically, but donors' levels deeper than 0.1 eV were 0.4 eV from measured ones on average, and anion vacancies' 0.6 eV, and localised holes were up to 0.8 eV too deep; formation energies were 0.5 eV off for Schottky and Frenkel pairs, nearly all in halides, and a like calculation of neutral oxygen vacancies was 0.8 eV off."}, "notes": ["Charges from +1 to −1 were calculated, in a supercell of 84 atoms whose images lie 11.4 Å apart. There, at one mean-value k-point, away from Γ, VASP relaxed five defect structures with PBEsol, and then, with r²SCAN, the best at each charge that the defect held. A relaxation stops, often at its first step in the second functional, once it is predicted to gain under 4 meV more in the first or 8 meV in the second, and that gain is counted. One that runs out of steps may have up to 50 meV left. The size correction (after Kumagai and Oba) uses a static permittivity of 5.0 to 5.9 by axis.", "The remaining notes are on the crystal's structure and ground state.", "The gap in r²SCAN is typically 20 to 30% too narrow, by our tests."], "caution": "Some of these results are doubtful; see the notes after them.", "values": {"host_band_gap_eV": 5.96, "stable_charges": [0, -1], "further_charges_may_be_stable": true, "transition_levels": [{"charges": "0/-1", "above_valence_band_eV": 1.63, "below_conduction_band_eV": 4.33, "kind": "hole localised at the defect"}], "formation_energy_with_fermi_level_at_valence_band_top_eV": {"0": 1.68, "-1": 3.31}, "formation_energy_with_fermi_level_in_mid_gap_eV": 0.33, "growth_for_these_energies": {"favours_the_defect": "most", "chemical_potentials_from_elements_at_0_K_eV": {"Rb": -3.8}, "in_equilibrium_with": ["O₂ gas at 1000 K and 1 bar", "solid Zn₂P₂O₇ from the Materials Project", "solid ZnHPO₄·H₂O from the Materials Project"]}, "opposite_growth": {"chemical_potentials_from_elements_at_0_K_eV": {"Rb": -3.1}, "in_equilibrium_with": ["H₂ gas at 1000 K and 1 bar", "solid RbZnPO₄ from the Materials Project"], "adds_to_formation_energy_eV": 0.69}, "unpaired_electrons": {"0": 1, "-1": 0}, "capture_of_a_carrier": {"charge_before": 0, "captures": "electron", "zero_phonon_line_eV": 4.33, "relaxation_energy_eV": 1.21, "mean_phonon_energy_meV": 78, "huang_rhys_factor": 15.6, "classical_barrier_to_nonradiative_capture_eV": 2.0, "emission_peak_if_radiative_eV": 3.12, "emission_width_at_300_K_eV": 0.76}}, "structure": {"cell": {"a": 5.237, "b": 8.87, "c": 9.76, "alpha": 75.36, "beta": 77.3, "gamma": 73.74}, "sites": [["Rb", "2i", 0.2079, 0.2064, 0.3213], ["Zn", "2i", 0.1144, 0.1166, 0.7734], ["Zn", "2i", 0.3094, 0.3887, 0.8883], ["H", "2i", 0.44, 0.5797, 0.5963], ["P", "2i", 0.17, 0.7443, 0.9506], ["P", "2i", 0.3876, 0.7471, 0.3862], ["O", "2i", 0.0282, 0.2686, 0.9021], ["O", "2i", 0.0706, 0.9046, 0.8528], ["O", "2i", 0.0849, 0.7971, 0.3863], ["O", "2i", 0.1475, 0.6116, 0.8823], ["O", "2i", 0.4285, 0.6951, 0.5493], ["O", "2i", 0.4557, 0.7265, 0.9757], ["O", "2i", 0.4732, 0.3983, 0.6844], ["O", "2i", 0.4834, 0.1119, 0.6801]], "relaxed_in": "r²SCAN", "starting_structure": "a measured one from the Crystallography Open Database"}, "ground_state": {"method": "r²SCAN", "program": "our DFT code", "energy_above_hull_meV_per_atom": 0, "magnetic_order": "none"}, "notes_on_the_results": {"notes": ["Aligned by the mean electrostatic potential, HSE06's valence-band top lies 0.91 eV below r²SCAN's, and its conduction-band bottom 0.40 eV above r²SCAN's, whose gap is 4.65 eV with the supercell's settings. Unless it is said below, a deep level stays put while those edges move, so its depth changes by that edge's shift.", "At the level (0/−1) the hole is localised on a single O (one with 1 P and 1 Zn neighbours). Its energy is taken from the orbital that it empties, in the distorted cell with that orbital filled, since r²SCAN would spread it out, and moves with the valence-band top from r²SCAN to HSE06. It isn't known whether the defect can turn positive, since no starting structure put a second hole into the first one's distortion.", "At a charge of −1, its 7 nearest O (at first 2.84 to 3.25 Å away) move about 0.05 Å outwards, and its 2 nearest H (at first 3.32 to 3.42 Å away) move about 0.05 Å inwards. At a charge of 0 the defect has the localised hole. 60% of its orbital is on one O, with 24% on another O nearby. The first O's bond to P, of 1.51 Å, lengthens by 0.06 Å, and its bond to Zn, of 1.88 Å, lengthens by 0.14 Å. The angle between those two bonds opens from 151° to 166°.", "At a charge of 0 the defect can capture an electron from the conduction-band bottom, which frees 4.33 eV. The atoms then move, by 3.3 amu^½ Å in mass-weighted distance, and give 1.21 eV to phonons, so the emission peaks at 3.12 eV. Of that relaxation, 0.37 eV is the correction for the cell's size, mostly for the ions' polarisation beyond it. The motion and its forces are only those within the cell. By the forces that set off that motion, the phonons' mean energy is 78 meV, and so the Huang–Rhys factor is 16. That makes the band 0.72 eV wide at half its height in the cold, and 0.76 eV at 300 K. The two states' parabolas cross 2.0 eV up, which is the classical barrier to capture without light. Any error in HSE06's gap passes into these energies. Stiff modes rule the phonons' mean energy, so the Huang–Rhys factor is a lower bound. The electron is taken from its band's edge, though by this method it first traps itself in this crystal, by 0.25 eV, which would lower the zero-phonon line by as much. In our tests in GaN, this method's emission peaks were 0.15 to 0.9 eV too low.", "By this method a hole also traps itself in the perfect crystal, by 0.84 eV, so no more than the rest of its depth binds it to the defect.", "H₂ and O₂ are taken as no richer than at 1000 K and 1 bar, and all else is at 0 K. With the Fermi level less than 2.65 eV below the conduction-band bottom its energy is below zero, so it would form until it had pushed the Fermi level back.", "HSE06 often makes so wide a gap too narrow, by a few tenths of an eV or, in the widest, by over 2 eV, so levels may lie further from one edge or both than is given, and one just inside the true gap may be missed. The edges' error also passes into the formation energies of charged states, and of those with a shallow or localised carrier."]}, "run_times": {"this_property": ["Our DFT code, r²SCAN single point (28 atoms, 24 k-points): 17 s on 4 vCPUs (AMD EPYC).", "Our DFT code, HSE06 single point with band energies (28 atoms, 18 k-points, bands at 1 k-point): 3.2 min on 16 vCPUs (AMD EPYC).", "Our DFT code, r²SCAN single point with band energies (28 atoms, 56 k-points, bands at 4 k-points): 9 s on 16 vCPUs (AMD EPYC).", "Our DFT code, r²SCAN DFPT Γ-point phonons, permittivity and Born charges with their ground state (28 atoms, 24 k-points, further k-points of its own for the field's response): 86 s on 16 vCPUs (AMD EPYC).", "pydefect, finite-size charge corrections, 13 runs: 2 to 3 s each on 4 vCPUs (AMD EPYC), summing to 35 s.", "Its runs, timed or not, include those on the perfect crystal, and any on an element, but not those behind its hull of competing phases."]}}